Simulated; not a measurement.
{"formula": "C13H9BrOS", "space_group": "P2_1", "property": "Bader charges", "method": {"name": "r²SCAN+rVV10, with Bader's analysis of the density", "program": "our DFT code", "known_error": "In our tests on over 100 crystals, our DFT code's and VASP's mean charges of an element differed by 0.01 e in the median, and by about 0.3 e at most, in perchlorates, where our DFT code's match a calculation with all the electrons."}, "notes": ["Sites are numbered by element in the order of the structure's list, and are given only where an element's atoms differ by 0.05 e or more.", "A Bader charge is not an oxidation state: in a salt it's usually smaller, and in an alloy it also counts how the atoms share the space.", "Our own script averages the atoms' charges, and gives any maximum of the density on a bond between two like atoms of a non-metal or metalloid to those atoms.", "The remaining notes are on the crystal's structure and ground state.", "In a crystal of molecules, the gap in r²SCAN+rVV10 was typically 35 to 45% narrower than by G₀W₀ in our tests."], "structure": {"cell": {"a": 5.863, "b": 4.908, "c": 19.286, "beta": 94.36}, "sites": [["C", "2a", -0.0044, -0.0306, 0.0844], ["C", "2a", 0.0098, 0.0417, 0.378], ["C", "2a", 0.0519, 0.2768, 0.1832], ["C", "2a", 0.1268, 0.1602, 0.1224], ["C", "2a", 0.1604, 0.6946, 0.7949], ["C", "2a", 0.1418, 0.6295, 0.2745], ["C", "2a", 0.2124, 0.3923, 0.8918], ["C", "2a", 0.2001, 0.467, 0.2224], ["C", "2a", 0.2332, 1, 0.3626], ["C", "2a", 0.2919, 0.5013, 0.8317], ["C", "2a", 0.2806, 0.3569, 0.4418], ["C", "2a", 0.3133, 0.7994, 0.313], ["C", "2a", 0.3864, 0.1832, 0.3996], ["H", "2a", -0.0336, 0.6396, 0.2885], ["H", "2a", 0.0553, 0.8812, 0.0376], ["H", "2a", 0.1437, 0.4362, 0.642], ["H", "2a", 0.2219, 0.7775, 0.7476], ["H", "2a", 0.2904, 0.2213, 0.1048], ["H", "2a", 0.3547, 0.5183, 0.4742], ["H", "2a", 0.3765, 0.4761, 0.2085], ["H", "2a", 0.4515, 0.4328, 0.8131], ["H", "2a", 0.4331, 0.6889, 0.6077], ["O", "2a", 0.48, 0.2805, 0.6949], ["S", "2a", -0.0094, 0.3008, 0.4361], ["Br", "2a", 0.3903, 0.1263, 0.9428]], "relaxed_in": "r²SCAN+rVV10", "starting_structure": "a measured one from the Crystallography Open Database"}, "values": {"mean_charges_e": {"C": 0.01, "H": 0.09, "O": -1.2, "S": 0.28, "Br": -0.09}, "charges_of_unlike_sites_e": {"C1": 0.01, "C2": -0.31, "C3": 0.01, "C4": -0.04, "C5": -0.03, "C6": -0.04, "C7": -0.13, "C8": -0.04, "C9": 0.01, "C10": 0.02, "C11": -0.27, "C12": 0.99, "C13": 0.01, "H1": 0.07, "H2": 0.08, "H3": 0.16, "H4": 0.07, "H5": 0.07, "H6": 0.11, "H7": 0.08, "H8": 0.1, "H9": 0.07}, "mean_basin_volumes_Å3": {"C": 10.9, "H": 6.2, "O": 18.8, "S": 24.8, "Br": 34.0}}, "ground_state": {"method": "r²SCAN+rVV10", "program": "our DFT code", "energy_above_hull_meV_per_atom": 230, "magnetic_order": "none"}, "notes_on_the_results": {"notes": ["The remaining notes are on the crystal's structure and ground state.", "Its volume ends 7% smaller than in the measured structure from which it began. The calculation leaves out thermal and zero-point expansion."]}, "run_times": {"this_property": ["Our DFT code, r²SCAN+rVV10 single point with Bader charges (50 atoms, 84 k-points): 63 s on 16 vCPUs (Intel Xeon)."]}}